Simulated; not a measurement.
{"formula": "GaMo3S6", "space_group": "Imm2", "property": "electric field gradients and quadrupole couplings", "method": {"name": "r²SCAN", "program": "dft", "known_error": "In our tests on 74 crystals, 83 quadrupole couplings of various elements lay typically 10% from the measured ones, and within 25% four times in five, though small ones can be far off."}, "notes": ["The gradients are for atoms at rest. Vzz is the tensor's principal value of largest size. A coupling is the size of eQVzz/h, for the isotope's tabulated quadrupole moment Q (Stone, IAEA, INDC(NDS)-0833, 2021). A site's number counts its element's sites in the structure's order."], "caution": "Some of these results are doubtful; see the notes after them.", "values": {"sites": {"Ga1": {"Vzz_1e21_V_per_m2": 1.4, "asymmetry": 0.67, "Vzz_axis": "along a", "isotope": "69Ga", "quadrupole_coupling_size_MHz": 5.77, "highest_NQR_line_MHz": 3.09}, "Ga2": {"Vzz_1e21_V_per_m2": -0.52, "asymmetry": 0.99, "isotope": "69Ga", "quadrupole_coupling_size_MHz": 2.15, "highest_NQR_line_MHz": 1.24}, "Ga3": {"Vzz_1e21_V_per_m2": -0.86, "asymmetry": 0.56, "Vzz_axis": "towards a neighbouring S", "isotope": "69Ga", "quadrupole_coupling_size_MHz": 3.57, "highest_NQR_line_MHz": 1.87}, "Mo1": {"Vzz_1e21_V_per_m2": 1.51, "asymmetry": 0.65, "isotope": "95Mo", "quadrupole_coupling_size_MHz": 0.802, "highest_NQR_line_MHz": 0.225}, "Mo2": {"Vzz_1e21_V_per_m2": 1.11, "asymmetry": 0.82, "isotope": "95Mo", "quadrupole_coupling_size_MHz": 0.589, "highest_NQR_line_MHz": 0.161}, "Mo3": {"Vzz_1e21_V_per_m2": 0.59, "asymmetry": 0.25, "isotope": "95Mo", "quadrupole_coupling_size_MHz": 0.313, "highest_NQR_line_MHz": 0.093}, "Mo4": {"Vzz_1e21_V_per_m2": -1.22, "asymmetry": 0.08, "isotope": "95Mo", "quadrupole_coupling_size_MHz": 0.651, "highest_NQR_line_MHz": 0.195}, "Mo5": {"Vzz_1e21_V_per_m2": 1.12, "asymmetry": 0.83, "isotope": "95Mo", "quadrupole_coupling_size_MHz": 0.597, "highest_NQR_line_MHz": 0.162}, "S1": {"Vzz_1e21_V_per_m2": 5.97, "asymmetry": 0.15, "isotope": "33S", "quadrupole_coupling_size_MHz": 10.0, "highest_NQR_line_MHz": 5.03}, "S2": {"Vzz_1e21_V_per_m2": 3.63, "asymmetry": 0.19, "isotope": "33S", "quadrupole_coupling_size_MHz": 6.1, "highest_NQR_line_MHz": 3.07}, "S3": {"Vzz_1e21_V_per_m2": 5.68, "asymmetry": 0.07, "isotope": "33S", "quadrupole_coupling_size_MHz": 9.53, "highest_NQR_line_MHz": 4.77}, "S4": {"Vzz_1e21_V_per_m2": 4.57, "asymmetry": 0.02, "isotope": "33S", "quadrupole_coupling_size_MHz": 7.66, "highest_NQR_line_MHz": 3.83}, "S5": {"Vzz_1e21_V_per_m2": -5.19, "asymmetry": 0.24, "isotope": "33S", "quadrupole_coupling_size_MHz": 8.71, "highest_NQR_line_MHz": 4.4}, "S6": {"Vzz_1e21_V_per_m2": 5.78, "asymmetry": 0.18, "isotope": "33S", "quadrupole_coupling_size_MHz": 9.7, "highest_NQR_line_MHz": 4.88}, "S7": {"Vzz_1e21_V_per_m2": 6.13, "asymmetry": 0.26, "isotope": "33S", "quadrupole_coupling_size_MHz": 10.3, "highest_NQR_line_MHz": 5.2}, "S8": {"Vzz_1e21_V_per_m2": -5.58, "asymmetry": 0.2, "isotope": "33S", "quadrupole_coupling_size_MHz": 9.37, "highest_NQR_line_MHz": 4.72}, "S9": {"Vzz_1e21_V_per_m2": 5.84, "asymmetry": 0.39, "isotope": "33S", "quadrupole_coupling_size_MHz": 9.81, "highest_NQR_line_MHz": 5.03}, "S10": {"Vzz_1e21_V_per_m2": -5.14, "asymmetry": 0.21, "isotope": "33S", "quadrupole_coupling_size_MHz": 8.63, "highest_NQR_line_MHz": 4.35}}}, "structure": {"cell": {"a": 6.981, "b": 20.948, "c": 9.874}, "sites": [["Ga", "2a", 0, 0, 0], ["Ga", "2b", 0, 0.5, 0.253], ["Ga", "4d", 0, 0.1669, 0.2528], ["Mo", "4c", 0.2995, 0, 0.3609], ["Mo", "4d", 0, 0.1009, 0.6466], ["Mo", "4d", 0, 0.2342, 0.6513], ["Mo", "4d", 0, 0.4296, 0.6549], ["Mo", "8e", 0.2057, 0.1695, 0.8516], ["S", "4c", 0.2297, 0, 0.6194], ["S", "4c", 0.2507, 0, 0.1318], ["S", "4d", 0, 0.0768, 0.3878], ["S", "4d", 0, 0.0856, 0.8755], ["S", "4d", 0, 0.2568, 0.8835], ["S", "4d", 0, 0.2558, 0.3871], ["S", "4d", 0, 0.4095, 0.3883], ["S", "4d", 0, 0.4112, 0.8901], ["S", "8e", 0.2307, 0.3331, 0.6177], ["S", "8e", 0.2339, 0.332, 0.118]], "relaxed_in": "r²SCAN", "starting_structure": "a calculated one from the Materials Project"}, "ground_state": {"method": "r²SCAN", "program": "dft", "energy_above_hull_meV_per_atom": 29, "magnetic_order": "none"}, "notes_on_the_results": {"notes": ["By Löwdin's projections, Ga1's p orbital along the axis of Vzz holds 0.60 electrons, and the two across it 0.61 each on average; Ga2's p orbital along the axis of Vzz holds 0.57 electrons, and the two across it 0.56 each on average; Ga3's p orbital along the axis of Vzz holds 0.57 electrons, and the two across it 0.56 each on average. These counts move charge from anions to cations, so they compare only between sites with like neighbours, and to about 0.03 electron. In our tests an imbalance of under 0.2 electron followed the gradient poorly.", "Where the asymmetry is near 1, Vzz's sign and axis say little.", "The remaining notes are on the crystal's structure and ground state.", "At its size, the gap in r²SCAN is typically 20 to 40% too narrow, by our tests, and can be under half the real one."]}, "run_times": {"this_property": ["r²SCAN single point with electric field gradients (40 atoms, 72 k-points): 35 s on 16 vCPUs (Intel Xeon).", "r²SCAN single point (40 atoms, 72 k-points): 44 s on 16 vCPUs (AMD EPYC).", "Together these used 21 vCPU-minutes."]}}